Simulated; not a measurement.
{"material": "amorphous In₆₆Sn₂₃Hf₁₁ oxide", "family": "amorphous oxide semiconductors", "design": {"base": "In", "second": "Sn", "second_percent": 23, "third": "Hf", "third_percent": 11, "fourth": null, "fourth_percent": 0}, "nominal_atomic_percent": {"Hf": 4.12, "In": 24.72, "O": 62.55, "Sn": 8.61}, "method": "One cell of this glass, which learned potentials quenched from the melt and DFT then relaxed. One cell's values scatter about the glass's. Springs kept the hot anions from pairing. So fast a quench leaves more disorder than a real glass has, and the composition may really crystallise or unmix. VASP then calculated the cells in r²SCAN+rVV10 at one k-point, without spin. A cell counts as relaxed if no force is over 0.15 eV/Å. A learned potential proposes how the ions follow a strain or a field, and directions in which it slides are pinned. That can leave one cell's modulus a fifth too high. The moduli are Voigt's averages, an upper bound. Neighbours are counted within 1.32 times the cation's usual distance to its three nearest anions, and their means are over the cations. The mean bond length averages each kind of bond's median. The formation energy is from the elements' crystals and molecules, whose runs had their own cutoff and k-meshes, with no correction. The electrons' responses are plain r²SCAN's. ε∞ is from our DFT code, by perturbation theory on a 3×3×3 mesh, with the cells as VASP had relaxed them. The ions' part of κ is VASP's, with Born charges from a finite field at one k-point. The spectrum is VASP's, of independent electrons on a 3×3×3 mesh, with the empty bands raised by HSE06's shift. Tauc's line is fitted where α is 30,000 to 200,000 per cm, and no gap is given where it ends well below the cells' lowest transitions. The index is at 633 nm, from our DFT code's ε∞, with that spectrum's dispersion.", "check_against_measurements": {"summary": "Against measurements on dense films and bulk glasses of oxides and oxynitrides, this method's mean error, and its root-mean-square error in a change, were: density 1% low and 5% (45 cases); Young's modulus 18% low and 21% (29 cases); index 1% high and 3% (34 cases); dielectric constant κ 3% low and 37% (76 cases); Tauc gap 13% low and 23% (31 cases, and 1 with no value). Over amorphous materials of all sorts, they were 1% high and 2% for 50 bond lengths, and 1% high and 13% for 53 coordination numbers. No formation energy or thermal conductivity was compared. Those cases had ε∞ from VASP's finite field at one k-point, so the index and κ with our DFT code's ε∞ haven't been compared with measurements.", "properties": {"density": {"bar": "met", "least_change_taken_as_resolved": "12%"}, "Young's modulus": {"bar": "missed, with an error in a change of 21% (23% among films), against a bar of 11% and 64% for predicting no change", "least_change_taken_as_resolved": "26%"}, "refractive index": {"bar": "missed, with an error in a change of 4.1% among films, against a bar of 3.5% and 19% for predicting no change", "least_change_taken_as_resolved": "7%"}, "dielectric constant κ": {"bar": "missed, with an error in a change of 37% (45% among films), against a bar of 15% and 90% for predicting no change", "least_change_taken_as_resolved": "57%"}, "mean bond length": {"bar": "missed, with an error in a change of 2.7% among films, against a bar of 2% and 22% for predicting no change", "least_change_taken_as_resolved": "4%"}, "mean coordination number": {"bar": "missed, with an error in a change of 13% (15% among films), against a bar of 10% and 69% for predicting no change", "least_change_taken_as_resolved": "17%"}}}, "atoms_in_the_cell": {"Hf": 4, "In": 24, "O": 60, "Sn": 8}, "density_g_per_cm3": 7.081, "youngs_modulus_gpa": 104.769, "mean_coordination": 5.722, "mean_bond_length_angstrom": 2.126, "formation_energy_ev_per_atom": -1.998, "static_dielectric_constant": 16.567, "refractive_index": 2.155, "bulk_modulus_gpa": 125.255, "shear_modulus_gpa": 38.501, "electronic_dielectric_constant": 4.408, "hse06_gap_between_levels_at_gamma_ev": 2.32, "failures": [], "structure_from_the_learned_potential": {"cubic_cell_side_angstrom": 10.818, "positions_angstrom": {"Hf": [[9.56, 1.919, 10.804], [4.665, 1.485, 10.574], [2.305, 1.268, 4.662], [7.933, 9.045, 5.09]], "In": [[10.649, 6.383, 5.75], [4.452, 3.704, 2.626], [10.286, 10.072, 9.11], [0.51, 9.65, 3.398], [3.058, 9.222, 10.67], [9.68, 1.021, 5.666], [6.22, 8.698, 10.477], [8.129, 7.11, 7.993], [4.273, 6.876, 2.139], [9.423, 7.187, 0.142], [7.339, 2.175, 2.542], [1.999, 4.664, 0.23], [8.498, 9.741, 2.135], [10.668, 3.588, 3.255], [5.949, 1.064, 5.242], [0.828, 2.938, 7.228], [5.24, 8.92, 7.365], [3.04, 4.746, 5.32], [6.787, 4.586, 0.255], [0.923, 7.06, 8.729], [0.823, 6.882, 2.076], [5.528, 6.468, 5.409], [1.68, 1.316, 0.995], [6.017, 3.663, 7.856]], "O": [[6.634, 10.594, 3.426], [4.474, 4.595, 6.869], [0.963, 7.559, 4.121], [8.753, 0.681, 9.246], [8.482, 0.922, 1.369], [8.845, 7.643, 6.095], [2.925, 2.704, 0.161], [3.844, 5.083, 1.177], [3.786, 0.15, 1.266], [4.134, 0.39, 4.397], [1.22, 4.699, 6.148], [7.043, 5.302, 4.615], [4.339, 5.57, 3.879], [0.005, 2.655, 1.391], [8.066, 4.069, 1.976], [9.626, 6.23, 1.948], [5.963, 10.744, 10.25], [9.432, 10.244, 4.114], [0.221, 0.533, 10.581], [5.422, 4.85, 9.494], [5.816, 2.641, 3.814], [1.528, 10.159, 5.154], [0.468, 2.186, 4.917], [8.059, 8.703, 0.443], [6.89, 2.54, 6.357], [0.256, 0.422, 7.515], [0.542, 6.273, 10.704], [7.958, 7.968, 3.396], [3.566, 6.839, 6.25], [3.218, 0.308, 9.527], [1.522, 9.161, 9.17], [8.191, 3.247, 10.004], [7.746, 4.862, 7.33], [10.164, 5.843, 7.811], [5.506, 0.177, 7.115], [1.012, 7.757, 6.757], [1.565, 0.57, 2.874], [8.044, 10.759, 6.374], [1.323, 4.866, 2.394], [3.312, 9.444, 6.911], [5.826, 2.031, 9.023], [9.539, 2.985, 6.909], [2.506, 1.677, 6.773], [9.609, 5.034, 4.477], [6.371, 6.145, 1.657], [8.204, 5.887, 9.802], [5.693, 2.728, 1.053], [5.952, 6.858, 7.493], [7.08, 9.053, 8.482], [8.749, 2.421, 4.191], [10.513, 8.878, 1.695], [0.083, 3.267, 9.268], [6.037, 8.53, 5.426], [2.991, 3.053, 4.016], [2.538, 7.827, 1.275], [2.496, 5.637, 9.075], [3.721, 8.453, 3.777], [4.448, 8.034, 9.404], [9.779, 8.119, 9.072], [5.15, 8.678, 1.452]], "Sn": [[4.699, 10.01, 2.894], [7.955, 5.942, 2.92], [4.276, 6.087, 8.392], [9.247, 4.306, 8.667], [2.444, 8.339, 5.438], [2.199, 10.759, 7.848], [6.991, 0.378, 8.436], [8.201, 3.867, 5.536]]}}, "structure_relaxed_by_dft": {"cubic_cell_side_angstrom": 10.805, "positions_angstrom": {"Hf": [[9.55, 1.928, 10.798], [4.654, 1.487, 10.57], [2.313, 1.251, 4.669], [7.933, 9.044, 5.075]], "In": [[10.639, 6.373, 5.736], [4.419, 3.687, 2.599], [10.26, 10.056, 9.105], [0.51, 9.621, 3.389], [3.062, 9.202, 10.654], [9.676, 1.019, 5.671], [6.214, 8.653, 10.463], [8.107, 7.102, 7.978], [4.262, 6.865, 2.127], [9.415, 7.207, 0.144], [7.322, 2.182, 2.551], [1.982, 4.642, 0.212], [8.483, 9.746, 2.128], [10.702, 3.57, 3.284], [5.963, 1.055, 5.248], [0.84, 2.95, 7.241], [5.234, 8.913, 7.36], [3.041, 4.732, 5.297], [6.764, 4.594, 0.253], [0.92, 7.052, 8.718], [0.822, 6.859, 2.066], [5.529, 6.482, 5.378], [1.679, 1.297, 1.001], [6.013, 3.659, 7.844]], "O": [[6.641, 10.572, 3.418], [4.447, 4.563, 6.865], [0.966, 7.542, 4.11], [8.739, 0.693, 9.234], [8.464, 0.933, 1.365], [8.835, 7.627, 6.08], [2.921, 2.699, 0.169], [3.835, 5.083, 1.148], [3.802, 0.175, 1.289], [4.139, 0.37, 4.418], [1.215, 4.685, 6.114], [7.045, 5.305, 4.613], [4.347, 5.55, 3.857], [0.011, 2.645, 1.409], [8.026, 4.074, 1.972], [9.613, 6.226, 1.941], [5.925, 10.704, 10.234], [9.43, 10.231, 4.106], [0.216, 0.538, 10.56], [5.414, 4.854, 9.472], [5.781, 2.622, 3.811], [1.52, 10.139, 5.159], [0.479, 2.174, 4.921], [8.056, 8.729, 0.423], [6.891, 2.548, 6.347], [0.241, 0.417, 7.504], [0.537, 6.255, 10.688], [7.948, 7.965, 3.378], [3.564, 6.821, 6.235], [3.194, 0.314, 9.533], [1.515, 9.145, 9.164], [8.186, 3.255, 10.001], [7.746, 4.869, 7.325], [10.172, 5.827, 7.797], [5.483, 0.187, 7.122], [1.013, 7.747, 6.748], [1.578, 0.545, 2.876], [8.013, 10.755, 6.346], [1.341, 4.855, 2.397], [3.307, 9.426, 6.912], [5.828, 2.036, 9.032], [9.541, 2.989, 6.919], [2.505, 1.669, 6.774], [9.607, 5.023, 4.47], [6.364, 6.178, 1.638], [8.187, 5.899, 9.799], [5.68, 2.726, 1.051], [5.942, 6.845, 7.469], [7.079, 9.038, 8.471], [8.739, 2.415, 4.197], [10.498, 8.869, 1.67], [0.107, 3.284, 9.288], [6.032, 8.544, 5.417], [2.97, 3.036, 3.994], [2.525, 7.829, 1.278], [2.485, 5.619, 9.048], [3.728, 8.435, 3.775], [4.436, 8.006, 9.392], [9.762, 8.106, 9.043], [5.13, 8.673, 1.442]], "Sn": [[4.703, 9.997, 2.897], [7.943, 5.94, 2.911], [4.259, 6.074, 8.363], [9.244, 4.314, 8.67], [2.443, 8.325, 5.432], [2.187, 10.739, 7.847], [6.968, 0.373, 8.448], [8.206, 3.871, 5.537]]}}, "run_times": ["r²SCAN response to a field in our DFT code, 4 runs (96 to 99 atoms): 31 to 35 s each on one H100."]}